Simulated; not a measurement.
{"material": "amorphous SiO₂/largely crystalline HfO₂ with an oxide layer of 50% Bi and 50% La", "family": "dipole layers between amorphous silica and largely crystalline hafnia", "design": {"dopant": "La", "codopant": "Bi", "share": 50}, "added_cations_1e14_per_cm2": {"Bi": 3.63, "La": 3.63}, "method": "Learned potentials made this structure. NEP89 quenched the two films, and PET-MAD relaxed them, and then, with every mass set to 25 u, melted the middle of the stack at 5000 K, held it at 3200 K for 4.5 ps, cooled it to 1400 K in 9 ps and then to 100 K, and relaxed it. r²SCAN at 500 eV (PAW, Γ point, dipole correction) then relaxed it for up to 12 steps, towards 0.12 eV/Å. Atoms tagged 0 stayed where the potentials put them, and those tagged 2 moved as one body. The undoped stacks' and crystalline oxides' values were calculated beforehand in the DFT code, with the same PAW files. A threshold shift is the vacuum step of a blank, which is the same stack with a layer of HfO₂, less this stack's.", "check_against_measurements": "This method missed its check: for six elements, differences between mean shifts were 0.32 V off, where 0.25 was allowed and predicting no change gives 0.44. That supports a large change's direction, and not its size. The other quantities are unchecked. No measured shift was compared for Bi.", "limits": "There is no silicon channel, gate metal or fixed charge, and the layer was put at the interface by hand. The potentials have no explicit long-range electrostatics. PET-MAD's energies favour large dipoles more than r²SCAN's do, so it probably exaggerates differences between layers. The slab's free faces can set its gap. The melt's height is fixed by an assumed volume for each oxide, which the added thickness mostly repeats.", "note": "This is one small glass. Its step scatters from glass to glass by 0.6 to 1.2 V, depending on the layer, so only the mean of many is a prediction. A state's shares are as the DFT code divides it among the atoms, and another division would give other shares.", "zero_of_the_shifts": "The blank only adds HfO₂ to HfO₂, which should shift nothing, yet its vacuum step lies 0.26 ± 0.05 V from that of the stack with no layer, for an unknown cause. So the zero of these shifts is unsure by about that much, and those from the blank were mostly more negative than the measured ones.", "threshold_shift_of_all_cells_V": {"mean": -0.727, "standard_error": 0.077, "cells": 128, "mean_from_the_stack_with_no_layer": -0.463}, "r2SCAN": {"vacuum_step_hafnia_less_silica_eV": -0.52, "slab_gap_eV": 4.083, "highest_filled_state_shares": {"Si": 0.0, "O": 0.91, "Hf": 0.03, "La": 0.01, "Bi": 0.05}, "lowest_empty_state_shares": {"Si": 0.03, "O": 0.46, "Hf": 0.06, "La": 0.05, "Bi": 0.39}, "threshold_shift_V": -1.882, "largest_force_left_eV_per_angstrom": 0.063, "dopants": {"Bi": {"effective_coordination_number": 3.47, "oxygen_bond_angstrom": 2.176, "share_of_its_oxygens_on_Si": 0.43, "share_of_its_oxygens_on_Hf": 0.71}, "La": {"effective_coordination_number": 5.12, "oxygen_bond_angstrom": 2.391, "share_of_its_oxygens_on_Si": 0.3, "share_of_its_oxygens_on_Hf": 0.75}}, "Si_O_Si_bridges": 41, "oxygens_on_one_Si": 14, "O_O_bonds": 0}, "structure_from_the_learned_potentials": {"cell_angstrom": [10.5, 10.5, 30.0], "elements": "Si O O O O O Si Si Si O O Si O O O O Si O Si O O Si Si O O O Si O O Si O O Si Si O Si O Si O O Si Si Si O O O O O Si O O O O O O O O O Si O O O Si O Si O Si O O O Si O Hf Hf Hf O O O O O O O O O O O O Hf Hf Hf O O Hf Hf Hf O Hf Hf O Hf Hf O O O O O Hf O O O Hf Hf O Hf O O O Hf O Hf O O O O O O O O Hf O O O O O O Hf Hf Hf O Hf O O O O O La O O La O O Bi La O Bi O O Bi O O Bi O La O", "tags": "11100010111010010101100000010100011110001100100101010010101101101001010122221122211221111112112221212121112211112111221221111222221221212221112211111111111111111111", "positions_angstrom": [[10.276, 5.752, 14.327], [10.405, 3.679, 11.416], [4.308, 10.311, 10.013], [1.648, 9.165, 5.829], [3.771, 7.743, 5.451], [7.476, 1.032, 6.092], [1.509, 3.437, 11.208], [8.667, 5.42, 8.505], [7.593, 3.079, 17.095], [1.787, 1.84, 11.403], [6.515, 4.036, 10.694], [5.131, 8.196, 6.238], [7.992, 0.563, 14.775], [7.151, 5.95, 8.385], [3.136, 3.356, 7.394], [7.856, 2.24, 18.448], [9.757, 3.975, 6.483], [6.266, 7.545, 15.969], [4.71, 3.02, 7.366], [4.509, 2.747, 11.576], [1.916, 4.088, 9.732], [0.182, 9.459, 6.445], [2.316, 7.725, 6.147], [6.136, 0.165, 8.114], [9.752, 8.157, 6.108], [8.655, 4.036, 7.671], [6.038, 0.501, 6.554], [2.248, 9.729, 11.559], [9.465, 2.635, 5.677], [9.569, 5.071, 11.592], [4.958, 1.707, 6.428], [1.26, 6.576, 5.728], [10.224, 6.617, 6.293], [3.632, 9.18, 10.932], [9.124, 5.474, 10.081], [5.633, 2.697, 10.444], [7.046, 4.578, 17.374], [5.891, 5.716, 7.396], [1.317, 1.88, 8.696], [0.708, 3.971, 7.2], [5.918, 10.464, 9.679], [6.679, 5.128, 11.895], [0.189, 0.71, 8.855], [9.818, 6.382, 7.864], [0.251, 1.308, 15.717], [0.458, 9.828, 8.021], [9.933, 0.17, 5.729], [6.449, 1.274, 10.484], [9.016, 1.282, 6.445], [0.285, 0.364, 13.045], [6.062, 6.858, 6.222], [0.03, 0.266, 10.386], [9.345, 1.273, 8.066], [4.539, 5.926, 8.288], [3.43, 7.741, 10.1], [2.402, 7.455, 7.757], [7.357, 8.469, 12.71], [9.585, 5.311, 5.554], [1.048, 0.395, 11.657], [2.346, 4.168, 12.341], [4.741, 8.423, 7.809], [4.719, 8.603, 12.031], [6.497, 0.917, 15.314], [5.104, 2.772, 8.911], [6.321, 8.206, 11.578], [5.697, 9.625, 5.732], [1.774, 3.389, 8.265], [10.378, 6.05, 12.639], [5.662, 4.224, 6.796], [8.959, 3.066, 16.25], [3.788, 7.325, 8.564], [6.586, 9.09, 10.231], [4.427, 4.516, 24.109], [7.928, 9.769, 24.127], [6.177, 1.852, 23.012], [7.927, 0.737, 22.735], [2.725, 7.376, 20.811], [0.408, 0.897, 18.218], [6.179, 8.475, 24.497], [4.428, 3.264, 22.524], [7.931, 8.518, 22.542], [6.167, 4.145, 20.065], [4.232, 1.667, 18.888], [6.175, 5.664, 24.542], [6.174, 0.418, 24.548], [2.03, 10.018, 20.264], [6.062, 1.75, 20.93], [3.4, 6.51, 18.952], [8.236, 8.502, 20.305], [5.745, 8.602, 17.627], [6.766, 7.055, 20.731], [4.427, 0.736, 22.727], [10.374, 6.947, 17.298], [0.774, 1.119, 20.184], [4.427, 9.771, 24.124], [0.927, 0.738, 22.728], [0.927, 4.518, 24.115], [7.774, 2.789, 20.355], [4.43, 8.516, 22.541], [0.248, 2.884, 17.296], [7.926, 4.516, 24.113], [8.185, 4.863, 12.409], [2.677, 0.421, 24.545], [6.063, 10.242, 16.365], [2.122, 3.045, 16.716], [2.674, 1.929, 20.95], [2.679, 7.106, 23.022], [9.674, 3.224, 24.488], [3.193, 5.793, 17.092], [9.96, 8.694, 16.123], [4.356, 3.093, 20.351], [0.946, 8.294, 20.241], [9.68, 8.477, 24.498], [7.113, 5.74, 19.23], [9.546, 1.905, 20.94], [0.75, 3.052, 19.268], [7.928, 5.992, 22.729], [9.676, 1.855, 23.016], [8.749, 4.558, 19.878], [9.679, 7.108, 23.023], [2.679, 5.665, 24.542], [0.327, 4.929, 17.149], [8.872, 6.226, 14.955], [1.112, 6.424, 19.053], [9.862, 9.746, 20.277], [2.678, 3.225, 24.48], [0.923, 3.264, 22.531], [9.678, 0.42, 24.549], [2.677, 1.854, 23.011], [7.927, 3.265, 22.527], [3.424, 6.139, 14.467], [9.677, 5.665, 24.543], [0.929, 5.989, 22.728], [5.432, 1.106, 14.119], [0.928, 8.515, 22.541], [2.15, 4.903, 15.651], [0.927, 9.771, 24.123], [6.178, 7.107, 23.021], [6.176, 3.223, 24.482], [0.796, 10.092, 16.762], [3.435, 4.736, 19.826], [9.768, 7.194, 20.93], [4.429, 5.99, 22.724], [2.677, 8.477, 24.495], [5.688, 5.057, 13.154], [8.059, 8.484, 14.827], [2.685, 10.403, 16.436], [3.815, 3.64, 14.898], [5.454, 5.442, 15.667], [0.898, 8.566, 18.151], [0.879, 6.579, 15.246], [9.611, 1.966, 14.146], [4.299, 10.068, 20.386], [6.473, 2.371, 16.122], [0.372, 4.807, 20.405], [0.39, 4.229, 14.499], [8.608, 7.177, 18.483], [3.689, 2.129, 13.419], [6.257, 6.592, 11.212], [5.458, 6.565, 18.342], [3.8, 1.654, 16.805], [6.724, 9.345, 19.205], [3.642, 6.008, 12.394], [3.992, 8.632, 18.511]]}, "structure_after_r2SCAN": {"cell_angstrom": [10.5, 10.5, 30.0], "elements": "Si O O O O O Si Si Si O O Si O O O O Si O Si O O Si Si O O O Si O O Si O O Si Si O Si O Si O O Si Si Si O O O O O Si O O O O O O O O O Si O O O Si O Si O Si O O O Si O Hf Hf Hf O O O O O O O O O O O O Hf Hf Hf O O Hf Hf Hf O Hf Hf O Hf Hf O O O O O Hf O O O Hf Hf O Hf O O O Hf O Hf O O O O O O O O Hf O O O O O O Hf Hf Hf O Hf O O O O O La O O La O O Bi La O Bi O O Bi O O Bi O La O", "tags": "11100010111010010101100000010100011110001100100101010010101101101001010122221122211221111112112221212121112211112111221221111222221221212221112211111111111111111111", "positions_angstrom": [[10.362, 5.688, 14.302], [10.418, 3.685, 11.406], [4.341, 10.324, 10.007], [1.648, 9.165, 5.829], [3.771, 7.743, 5.451], [7.476, 1.032, 6.092], [1.524, 3.455, 11.199], [8.667, 5.42, 8.505], [7.704, 2.999, 17.009], [1.79, 1.854, 11.383], [6.539, 4.022, 10.68], [5.131, 8.196, 6.238], [8.026, 0.479, 14.683], [7.151, 5.95, 8.385], [3.136, 3.356, 7.394], [8.06, 2.16, 18.344], [9.757, 3.975, 6.483], [6.369, 7.487, 15.892], [4.71, 3.02, 7.366], [4.548, 2.689, 11.564], [1.906, 4.101, 9.715], [0.182, 9.459, 6.445], [2.316, 7.725, 6.147], [6.136, 0.165, 8.114], [9.752, 8.157, 6.108], [8.655, 4.036, 7.671], [6.038, 0.501, 6.554], [2.281, 9.744, 11.53], [9.465, 2.635, 5.677], [9.587, 5.078, 11.582], [4.958, 1.707, 6.428], [1.26, 6.576, 5.728], [10.224, 6.617, 6.293], [3.664, 9.192, 10.918], [9.14, 5.48, 10.07], [5.662, 2.682, 10.432], [7.156, 4.484, 17.322], [5.891, 5.716, 7.396], [1.317, 1.88, 8.696], [0.708, 3.971, 7.2], [5.95, 10.464, 9.678], [6.689, 5.127, 11.868], [0.189, 0.71, 8.855], [9.818, 6.382, 7.864], [0.276, 1.212, 15.658], [0.458, 9.828, 8.021], [9.933, 0.17, 5.729], [6.505, 1.274, 10.459], [9.016, 1.282, 6.445], [0.33, 0.328, 13.028], [6.062, 6.858, 6.222], [0.039, 0.263, 10.381], [9.345, 1.273, 8.066], [4.539, 5.926, 8.288], [3.439, 7.757, 10.091], [2.402, 7.455, 7.757], [7.414, 8.404, 12.642], [9.585, 5.311, 5.554], [1.073, 0.398, 11.638], [2.401, 4.191, 12.293], [4.741, 8.423, 7.809], [4.765, 8.613, 12.002], [6.546, 0.845, 15.25], [5.104, 2.772, 8.911], [6.351, 8.184, 11.528], [5.697, 9.625, 5.732], [1.774, 3.389, 8.265], [10.415, 6.044, 12.624], [5.662, 4.224, 6.796], [9.048, 3.024, 16.127], [3.788, 7.325, 8.564], [6.614, 9.078, 10.189], [4.621, 4.419, 24.02], [8.121, 9.671, 24.038], [6.37, 1.754, 22.923], [8.121, 0.639, 22.646], [2.889, 7.276, 20.73], [0.512, 0.797, 18.157], [6.372, 8.377, 24.407], [4.622, 3.166, 22.435], [8.124, 8.421, 22.452], [6.354, 4.049, 19.996], [4.4, 1.604, 18.774], [6.368, 5.566, 24.452], [6.367, 0.32, 24.459], [2.2, 9.924, 20.142], [6.254, 1.644, 20.831], [3.561, 6.402, 18.895], [8.403, 8.418, 20.238], [5.87, 8.518, 17.57], [6.932, 6.955, 20.667], [4.621, 0.638, 22.638], [10.469, 6.867, 17.225], [0.954, 1.031, 20.106], [4.62, 9.673, 24.035], [1.12, 0.64, 22.638], [1.12, 4.42, 24.025], [7.966, 2.695, 20.268], [4.623, 8.418, 22.451], [0.317, 2.771, 17.238], [8.119, 4.419, 24.023], [8.198, 4.888, 12.385], [2.87, 0.323, 24.456], [6.122, 10.183, 16.318], [2.175, 2.903, 16.606], [2.884, 1.813, 20.861], [2.872, 7.009, 22.932], [9.867, 3.127, 24.398], [3.363, 5.583, 17.064], [10.05, 8.61, 16.04], [4.55, 2.992, 20.269], [1.114, 8.208, 20.153], [9.874, 8.379, 24.408], [7.275, 5.649, 19.164], [9.725, 1.816, 20.848], [0.94, 2.945, 19.179], [8.121, 5.894, 22.64], [9.87, 1.757, 22.927], [8.931, 4.461, 19.762], [9.872, 7.01, 22.933], [2.872, 5.568, 24.453], [0.426, 4.823, 17.103], [8.98, 6.164, 14.968], [1.304, 6.352, 18.933], [10.024, 9.652, 20.233], [2.872, 3.127, 24.39], [1.116, 3.167, 22.441], [9.872, 0.322, 24.46], [2.871, 1.756, 22.921], [8.12, 3.167, 22.438], [3.48, 6.122, 14.496], [9.87, 5.567, 24.453], [1.122, 5.892, 22.639], [5.455, 1.053, 14.083], [1.121, 8.418, 22.451], [2.239, 4.801, 15.624], [1.121, 9.674, 24.034], [6.371, 7.01, 22.931], [6.369, 3.125, 24.392], [0.873, 10.006, 16.691], [3.621, 4.642, 19.784], [9.94, 7.099, 20.831], [4.622, 5.892, 22.634], [2.871, 8.38, 24.405], [5.718, 5.055, 13.136], [8.149, 8.421, 14.76], [2.773, 10.3, 16.394], [3.879, 3.61, 14.825], [5.526, 5.377, 15.69], [0.968, 8.491, 18.074], [0.98, 6.497, 15.224], [9.633, 1.913, 14.098], [4.47, 9.991, 20.32], [6.566, 2.298, 16.057], [0.573, 4.719, 20.281], [0.473, 4.166, 14.42], [8.729, 7.102, 18.412], [3.715, 2.087, 13.389], [6.246, 6.575, 11.163], [5.61, 6.47, 18.264], [3.886, 1.545, 16.723], [6.848, 9.249, 19.152], [3.673, 6.054, 12.437], [4.122, 8.524, 18.436]]}, "run_times": ["melt and quench of 2 cells with the learned potential PET-MAD, 64 runs (164 atoms): 2,328 to 7,603 s each on 4 vCPUs (AMD EPYC, Intel Xeon).", "r²SCAN relaxation, 128 runs (164 atoms): 131 to 1,027 s each on 16 vCPUs (AMD EPYC, Intel Xeon).", "HSE06 single point, 4 runs (164 atoms): 417 to 1,067 s each on 16 vCPUs (AMD EPYC, Intel Xeon)."]}